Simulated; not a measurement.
{"formula": "Si2SeS3", "space_group": "Cm", "property": "a calculation that gave no result", "of": {"calculation": "a switching path"}, "method": {"name": "a switching path, for the crystal as relaxed in r²SCAN+rVV10", "program": "The DFT code for the ground state"}, "notes": ["The remaining notes are on the crystal's structure and ground state.", "The gap in r²SCAN+rVV10 is typically 20 to 30% too narrow, by our tests."], "structure": {"cell": {"a": 11.173, "b": 5.597, "c": 5.618, "beta": 119.97}, "sites": [["Si", "4b", 0, 0.2472, 0], ["Se", "2a", 0.3722, 0, 0.6461], ["S", "2a", 0.1181, 0, 0.9115], ["S", "2a", 0.6164, 0, 0.3186], ["S", "2a", 0.8865, 0, 0.1012]], "relaxed_in": "r²SCAN+rVV10", "starting_structure": "a calculated one from the Open Quantum Materials Database"}, "ground_state": {"method": "r²SCAN+rVV10", "program": "dft", "energy_above_hull_meV_per_atom": 13, "magnetic_order": "none"}, "notes_on_the_results": {"notes": ["The polarisation would be the change from a reference, a non-polar structure halfway to the reversed crystal, and each one that DFT was given couldn't be relaxed, or changed too far as it relaxed. The search found only far references, which take a large shear, or a shift of over 1.2 Å for some atom or 0.56 Å as a root mean square. A real crystal may well not switch by so long a route."]}, "run_times": {"this_calculation": ["r²SCAN+rVV10 relaxation (6 atoms, 4×4×4 k-mesh, 13 steps): 30 s on 4 vCPUs (Intel Xeon).", "r²SCAN+rVV10 relaxation, 2 runs (6 atoms): 8 s (864 k-points, 5 steps) and 9 s (7×7×7 k-mesh, 6 steps) on 16 vCPUs.", "r²SCAN+rVV10 single point (6 atoms, 864 k-points): 5 s on 16 vCPUs (AMD EPYC).", "Together these used 7.9 vCPU-minutes."]}}